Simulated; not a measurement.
{"formula": "Li2PaSnSe4", "space_group": "P2/m", "property": "relaxed structure and formation energy", "method": {"name": "r²SCAN", "program": "dft", "known_error": "On compounds of Pa to Cm in our tests, with or without rVV10, it missed over 50 measured formation enthalpies by 0.07 to 0.08 eV per atom and 147 volumes by 2.2% on average. Its competing phases and elements may have used any of our builds. Put on one zero, their energies agreed within 0.13 meV per atom in nine of ten, but about one magnetic run in fifty ended in another state."}, "notes": ["A learned potential took the relaxation's first steps, and DFT finished it. No distortion of lower symmetry was looked for, except any that an order of spins or orbitals brings, so the crystal may be unstable against one.", "In our tests the cohesive energies of Th to Cm missed by up to 1 eV per atom.", "A label such as Li1 counts that element's sites, in the structure's order.", "A partly filled 5f shell has several states in r²SCAN, and a calculation can end in one that is up to 0.1 eV per atom above the lowest, with another gap and another ranking of the magnetic orders.", "The moments on protactinium are the spins alone, without the orbital moment, which opposes the spin and is usually as large or larger. The real moments on protactinium, and their order, may be quite different, or they may vanish.", "Protactinium has no stable isotope, so this crystal is radioactive.", "Its gap is called direct or indirect in the zone of the magnetic cell, which is twice as large as the crystal's primitive cell and folds its bands. r²SCAN puts the filled 5f levels of protactinium too high and the empty ones too low, so the real gap may be much wider than r²SCAN's.", "r²SCAN can choose the wrong magnetic order, or give one to a crystal that really has none."], "values": {"formation_energy_eV_per_atom": -1.245, "cohesive_energy_eV_per_atom": 4.11, "band_gap_eV": 0.69, "gap_is_direct": true, "least_direct_gap_eV": 0.69, "density_g_per_cm3": 5.72, "volume_Å3_per_atom": 24.64, "magnetic_order": "antiferromagnetic", "kind_of_order_is_decided_in_this_method": true, "net_moment_μB_per_formula_unit": 0.0, "dimensions_of_bonding": 3, "is_polar": false, "nearest_neighbours_Å": {"Pa–Se": 2.83, "Li–Se": 2.85, "Sn–Se": 2.98}, "neighbours": {"Li1": "6 Se at 2.85 Å [LiSe₆ octahedron, angles 86 to 94°]", "Li2": "6 Se (4 at 2.92 and 2 at 3.00 Å) [LiSe₆ octahedron, angles 85 to 95°]", "Pa": "6 Se (2 at 2.83 and 4 at 2.91 Å) [PaSe₆ octahedron]", "Sn": "6 Se at 2.98 Å [SnSe₆ octahedron, angles 85 to 95°]", "Se1": "3 Li (1 at 2.85 and 2 at 2.92 Å), 2 Pa at 2.91 Å and 1 Sn at 2.98 Å", "Se2": "1 Pa at 2.83 Å, 3 Li (2 at 2.85 and 1 at 3.00 Å) and 2 Sn at 2.98 Å"}}, "structure": {"cell": {"a": 6.854, "b": 4.173, "c": 7.344, "beta": 110.21}, "sites": [["Li", "1a", 0, 0, 0], ["Li", "1f", 0, 0.5, 0.5], ["Pa", "1e", 0.5, 0.5, 0], ["Sn", "1g", 0.5, 0, 0.5], ["Se", "2m", 0.2454, 0, 0.7564], ["Se", "2n", 0.246, 0.5, 0.2327]], "relaxed_in": "r²SCAN", "before_relaxation": {"source": "a calculated one from the Alexandria database", "space_group": "P2/m", "cell": {"a": 6.869, "b": 4.095, "c": 7.411, "beta": 110.53}, "sites": [["Li", "1a", 0, 0, 0], ["Li", "1f", 0, 0.5, 0.5], ["Pa", "1e", 0.5, 0.5, 0], ["Sn", "1g", 0.5, 0, 0.5], ["Se", "2m", 0.2437, 0, 0.7521], ["Se", "2n", 0.2446, 0.5, 0.2267]]}}, "notes_on_the_results": {"notes": ["Through its 6 Se, Li1 shares edges with 6 Li, 4 Pa and 2 Sn, and corners with 6 Sn. Through its 6 Se, Li2 shares edges with 6 Li, 2 Pa and 4 Sn, and corners with 6 Pa. Through its 6 Se, Pa shares edges with 6 Li, 2 Pa and 4 Sn, and corners with 6 Li. Through its 6 Se, Sn shares edges with 6 Li, 4 Pa and 2 Sn, and corners with 6 Li.", "The formation energy is relative to bcc Li, tetragonal Pa, grey Sn and trigonal Se.", "No energy above the hull was calculated in this method.", "The f electrons can settle in several states here, and a plain start needn't reach the lowest. So after a first relaxation and search of the magnetic orders, the DFT code searched for it, on coarse settings and with no symmetry imposed. The r²SCAN structure and order were then found again, starting from that search's orbitals. A lower state may still exist, as in a larger cell. Each search of the orbitals was also tried with a negligible U, of 10⁻⁶ eV, which can change where it ends. The crystal isn't compared with competing phases, since their orbitals weren't searched in that way. The ground state wasn't run with spin–orbit coupling, since such a run can't be started from chosen orbitals here."]}, "run_times": {"relaxation_and_ground_state": ["The learned potential PET-MAD, first guess at the structure, which DFT may not use (8 atoms): 11 s on 4 vCPUs (AMD EPYC).", "r²SCAN single point, 22 runs: from 31 s (8 atoms, 54 k-points, spin-polarised) to 8.1 min (8 atoms, 240 k-points, spin-polarised) on 4 vCPUs (Intel Xeon), summing to 67 min.", "r²SCAN single point, 9 runs (spin-polarised): from 9 s (16 atoms, 100 k-points, light settings) to 7.9 min (16 atoms, 216 k-points) on 16 vCPUs, summing to 12 min.", "r²SCAN single point (8 atoms, 96 k-points, spin-polarised): 51 s on 8 vCPUs (Intel Xeon).", "r²SCAN relaxation, 2 runs (spin-polarised): 4.0 min (8 atoms, 200 k-points, 8 steps) and 11 min (16 atoms, 120 k-points, 2 steps) on 16 vCPUs (Intel Xeon).", "r²SCAN relaxation, 3 runs (8 atoms, spin-polarised): from 7.2 min (240 k-points, 2 steps) to 24 min (96 k-points, 9 steps) on 4 vCPUs (Intel Xeon), summing to 46 min.", "r²SCAN single point (8 atoms, 168 k-points, light settings): 15 s on 4 vCPUs (Intel Xeon).", "r²SCAN single point, 6 runs (spin-polarised, light settings): from 16 s (16 atoms, 105 k-points) to 47 s (32 atoms, 45 k-points) on 16 vCPUs (Intel Xeon), summing to 2.8 min.", "r²SCAN search for the lowest filling of the orbitals, 2 runs (8 atoms, 18 k-points, spin-polarised, light settings): 26 s to 1.7 min each on 8 vCPUs (Intel Xeon).", "r²SCAN search for the lowest filling of the orbitals, 4 runs (spin-polarised, light settings): from 46 s (8 atoms, 18 k-points) to 4.5 min (16 atoms, 8 k-points) on 4 vCPUs (Intel Xeon), summing to 8.4 min.", "r²SCAN single point with band energies (16 atoms, 120 k-points, bands at 196 k-points, spin-polarised): 12 min on 16 vCPUs (Intel Xeon).", "r²SCAN single point with band energies, 2 runs (16 atoms, 120 k-points, spin-polarised): 15 min (bands at 29 k-points) and 32 min (bands at 52 k-points) on 4 vCPUs (Intel Xeon).", "Together these used 23 vCPU-hours."]}}